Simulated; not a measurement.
{"formula": "CdC7H2O6·3H2O", "space_group": "P1", "property": "Seebeck coefficient against doping and temperature", "of": {"carriers": "holes"}, "method": {"name": "Boltzmann equation at a constant relaxation time, on HSE06's bands with spin–orbit coupling", "program": "The DFT code and BoltzTraP2 26.3.1", "known_error": "In our only tests with gaps over 1 eV in r²SCAN, on three oxides and TiCoSb, whose gaps reach 2.2 eV, it fell short of all 14 measured coefficients, typically by a third. Our tests had bands that were fitted to HSE06's levels at fewer k-points."}, "notes": ["Each mass is that of one parabolic band with as many holes and the same conductivity or Seebeck coefficient.", "The values without an axis are for grains of all orientations side by side. In so low a symmetry the axes are the conductivity's principal ones, which are found anew at each doping and temperature.", "While one sign of carrier conducts, the coefficient depends on how the relaxation time changes with energy, and not on its length. The second set of values has scattering in proportion to the density of states, which in doped crystals missed measurements by more, nearly always falling short, and sometimes had the wrong sign.", "Doping only moves the Fermi level in the static crystal's bands, which is crude at 10²¹ per cm³. Phonon drag and polarons are left out, and whether the crystal can be so doped or so heated isn't calculated.", "The remaining notes are on the crystal's structure and ground state.", "The gap in r²SCAN is typically 20 to 30% too narrow, by our tests."], "caution": "Some of these results are doubtful; see the notes after them.", "values": {"net_doping_per_cm3": [1e+18, 1e+19, 1e+20, 1e+21], "seebeck_coefficient_microvolt_per_K": {"300 K": [675, 477, 282, 108], "600 K": [764, 566, 368, 176], "900 K": [812, 613, 415, 220]}, "seebeck_coefficient_with_scattering_by_density_of_states_microvolt_per_K": {"300 K": [603, 405, 210, 34], "600 K": [704, 506, 308, 118], "900 K": [763, 565, 367, 174]}, "seebeck_coefficient_by_axis_microvolt_per_K": {"best conducting": {"300 K": [666, 468, 273, 93], "600 K": [750, 552, 354, 161], "900 K": [800, 602, 404, 209]}, "second": {"300 K": [695, 497, 304, 134], "600 K": [782, 584, 386, 192], "900 K": [820, 622, 424, 226]}, "third": {"300 K": [685, 487, 294, 136], "600 K": [801, 602, 405, 218], "900 K": [846, 647, 449, 252]}}, "conductivity_over_relaxation_time_1e18_per_ohm_m_s": {"300 K": [0.0062, 0.062, 0.59, 4.1], "600 K": [0.0029, 0.029, 0.29, 2.4], "900 K": [0.0019, 0.019, 0.19, 1.7]}, "conductivity_over_relaxation_time_by_axis_1e18_per_ohm_m_s": {"best conducting": {"300 K": [0.013, 0.13, 1.2, 7.9], "600 K": [0.0054, 0.054, 0.53, 4.2], "900 K": [0.0033, 0.033, 0.32, 2.8]}, "second": {"300 K": [0.0045, 0.045, 0.44, 3.5], "600 K": [0.0026, 0.026, 0.25, 2.2], "900 K": [0.0018, 0.018, 0.17, 1.6]}, "third": {"300 K": [0.0014, 0.014, 0.13, 0.96], "600 K": [0.00081, 0.0081, 0.08, 0.72], "900 K": [0.00062, 0.0062, 0.062, 0.58]}}, "fermi_level_below_the_valence_band_top_eV": {"300 K": [-0.15, -0.09, -0.02, 0.05], "600 K": [-0.37, -0.25, -0.13, 0.0], "900 K": [-0.6, -0.43, -0.25, -0.06]}, "conductivity_mass_in_electron_masses": {"300 K": [4.6, 4.6, 4.8, 6.9], "600 K": [9.6, 9.6, 9.8, 12], "900 K": [15, 15, 15, 17]}, "seebeck_mass_in_electron_masses": {"300 K": [4.1, 4.1, 4.1, 4.0], "600 K": [4.1, 4.1, 4.1, 3.9], "900 K": [3.9, 3.9, 3.9, 3.8]}, "highest_power_factor_over_relaxation_time_1e10_W_per_m_K2_s": {"300 K": 6.1, "600 K": 7.5, "900 K": 8.1}, "doping_at_that_power_factor_per_cm3": {"300 K": 4e+20, "600 K": 8e+20, "900 K": 1e+21}, "seebeck_coefficient_at_that_power_factor_microvolt_per_K": {"300 K": 179, "600 K": 192, "900 K": 220}, "gap_of_these_bands_eV": 4.36}, "structure": {"cell": {"a": 5.35, "b": 6.273, "c": 8.14, "alpha": 97.94, "beta": 105.17, "gamma": 110.21}, "sites": [["Cd", "1a", -0.007, -0.0023, -0.0055], ["H", "1a", 0.0272, 0.4537, 0.5023], ["H", "1a", 0.0797, 0.4461, 0.9478], ["H", "1a", 0.3439, 0.1763, 0.7416], ["H", "1a", 0.3877, 0.1772, 0.559], ["H", "1a", 0.3712, 0.755, 0.8259], ["H", "1a", 0.4959, 0.5662, 0.7884], ["H", "1a", 0.6671, 0.9651, 0.5878], ["H", "1a", 0.7989, 0.292, 0.7973], ["C", "1a", 0.2953, 0.8219, 0.2544], ["C", "1a", 0.5007, 0.724, 0.3416], ["C", "1a", 0.6772, 0.8168, 0.5097], ["C", "1a", 0.6815, 0.2567, 0.1595], ["C", "1a", 0.6944, 0.4524, 0.2962], ["C", "1a", 0.8804, 0.5347, 0.4622], ["C", "1a", 0.8811, 0.7252, 0.5816], ["O", "1a", 0.0524, 0.8097, 0.7366], ["O", "1a", 0.1384, 0.7182, 0.097], ["O", "1a", 0.3001, 1.0039, 0.3409], ["O", "1a", 0.4566, 0.2694, 0.681], ["O", "1a", 0.4712, 0.1684, 0.0223], ["O", "1a", 0.504, 0.5416, 0.2355], ["O", "1a", 0.5422, 0.7238, 0.8559], ["O", "1a", 0.8911, 0.2033, 0.1984], ["O", "1a", 0.9878, 0.2983, 0.8562]], "relaxed_in": "r²SCAN", "starting_structure": "a measured one from the Crystallography Open Database"}, "ground_state": {"method": "r²SCAN", "program": "dft", "energy_above_hull_meV_per_atom": 148, "magnetic_order": "none"}, "notes_on_the_results": {"notes": ["HSE06's levels were calculated at every k-point. A rough fit to them, from r²SCAN's bands, served only to choose the first of those k-points.", "The bands have a gap of 4.36 eV, against a gap of 3.22 eV in r²SCAN with spin–orbit coupling.", "Within 0.3 eV of their top, the valence bands have maxima at Γ (one valley), at a point near k = (−0.35, 0.58, 0.13) (2 valleys, in one spin–orbit branch, 0.17 eV lower) and at the zone-boundary point k = (−0.5, 0.5, 0.5) (one valley, in one spin–orbit branch, 0.17 eV lower). Here k is in the reciprocal axes of the conventional cell. Valleys with a barrier of under 15 meV between them count as one. Where the coupling parts the spins, a valley that is named for a point may lie beside it. Where two bands cross, the interpolation can make the crossing look like a valley.", "The sums count the calculated bands' states within 1.2 eV of the band edges, with BoltzTraP2's limit on the Fermi function's argument (fd._FD_XMAX) set to 60. For the second set, our script finds the mean squared velocity at each energy in bins of 0.005 meV, on up to eight randomly shifted k-meshes.", "BoltzTraP2 interpolated the bands from 175 k-points that symmetry leaves distinct, and misses further points near the edges by about 1 meV. As a check, the sums were repeated with those further points in the interpolation, with other random shifts. That changes the given tables of Seebeck coefficients and conductivities by 1% or less, with a coefficient's size taken as at least 86 μV/K and at most 500.", "The highest power factor is sought among the dopings of 10¹⁷ to 10²¹ per cm³ that give the coefficient the carriers' own sign, and leave the Fermi level within 0.5 eV of the gap. At 900 K it is still rising at one of those limits."]}, "run_times": {"this_property": ["r²SCAN+SOC single point with band energies, 4 runs (25 atoms, 48 k-points): from 20 s (bands at 10 k-points) to 56 s (bands at 117 k-points) on 16 vCPUs (AMD EPYC), summing to 2.5 min.", "Gaussian-process model of a hybrid's correction to the bands, 5 runs: 1 to 4 s each on 4 vCPUs (Intel Xeon), summing to 12 s.", "HSE06+SOC single point with band energies, 4 runs (25 atoms, 18 k-points, light settings): from 1.9 min (bands at 12 k-points) to 3.0 min (bands at 18 k-points) on 16 vCPUs (AMD EPYC), summing to 9.3 min.", "HSE06+SOC single point with band energies, 2 runs (25 atoms, 18 k-points, bands at 123 k-points, light settings): 26 to 50 min each on 16 vCPUs (Intel Xeon).", "BoltzTraP2, band interpolation and Boltzmann transport, 2 runs (25 atoms, 20 bands): 26 s (175 irreducible k-points) and 27 s (215 irreducible k-points) on 4 vCPUs (AMD EPYC).", "BoltzTraP2, band interpolation and search for valleys (25 atoms, 20 bands, 175 irreducible k-points): 3 s on 4 vCPUs (AMD EPYC).", "Together these used 23 vCPU-hours."]}}